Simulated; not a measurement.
{"series": "Pb through openings in monolayer 1T-SnS₂", "what_changes": "the opening", "about": "These values are gathered from the members' own records, and the series may have further members that aren't given here. A pair of members is compared in the methods that have both. The methods disagree on it if two put it in opposite orders, each by more than any stated margin, and it's otherwise too close to tell if one is within that margin. Signs are counted likewise. A percentage is null where the mean size is within the margin. Agreement between methods doesn't show that they're right.", "quantities": [{"quantity": "the barrier for one neutral atom to pass through, from where it lands on the upper face (0 where it falls into the opening; a low one can hide a deep trap, as it leaves out the energy to get away), in eV", "methods_and_checks": ["Plane-wave PAW DFT in our DFT code, on a neutral, free-standing sheet. r²SCAN+rVV10 (in TaS₂ and NbS₂, rev-vdW-DF2) relaxed the minima and paths, which the learned potential PET-MAD-S 1.6 proposed, and the other functionals are single points at its structures. The barriers are unchecked, as we found no measured one for a metal's passage through a known opening. Against related measurements, mostly on supported sheets or bulk crystals, r²SCAN+rVV10 missed two of our marks. Taking a top under the free atom's energy plus 0.3 eV as passable, it gave 4 of 5 reported outcomes (3 of them inferred with DFT's help), but not the only one that was blocked, Au at bilayer silica. For K on graphene it gave a binding 46% (0.46 eV) stronger, and a height just over 7% lower, than those on graphite, against marks of 25% and 7%. It met our marks on 6 bond lengths in graphene's holes (1.2% off on average; 4 are EXAFS fits of N-doped carbon powders) and on adatoms' sites and magnetism (5 of 6 right, but not Co's site). The search can miss a lower path or minimum. A second one, with other random starts and twice the effort, moved 5 of 58 random cases' barriers by over 0.1 eV: one down by 0.4 eV (53%), and four up by 8 to 14%. Another learned potential led DFT to a barrier over 0.1 eV lower in 2 of 27 (by 4 to 5%), and to such a deeper minimum in 1 of 28 (by 7% of its binding). Cells about twice as large moved 10 barriers by 0.05 eV on average (1.5% of their mean, but 45% of the smallest), and their binding energies by up to 7%, though the cases that depend most on the k-mesh weren't among them. In 4 cases VASP, on the same structures, differed by up to 0.02 eV in the barrier (at most 8%) and up to 0.13 eV in the binding energy (29% of that one)."], "members": [{"member": "no defect", "note": "The highest hop stays outside the sheet, on one face, so the crossing itself is easier than the barrier. The finer k-mesh moved r²SCAN+rVV10's binding energy from 2.75 to 2.23 eV, so it probably depends on the cell's size too. On that mesh the guest leaves a band partly filled, which at this coverage costs an energy that a lone atom wouldn't pay. The finer k-mesh moved r²SCAN+rVV10's barrier from 2.38 to 1.96 eV, so it probably depends on the cell's size too. On that mesh the guest leaves a band partly filled, which at this coverage costs an energy that a lone atom wouldn't pay.", "r²SCAN+rVV10": 1.96, "HSE06+rVV10": 1.89, "rev-vdW-DF2": 1.84, "RPBE": 1.57}, {"member": "one S vacancy in the upper face", "r²SCAN+rVV10": 1.95, "HSE06+rVV10": 2.05, "rev-vdW-DF2": 1.57, "RPBE": 0.9}, {"member": "two S vacancies, one in each face and as close as they can be", "note": "A trap lies on the path, out of which the atom has to climb about 1.9 eV in r²SCAN+rVV10, more than the barrier from above.", "r²SCAN+rVV10": 1.49, "HSE06+rVV10": 1.5, "rev-vdW-DF2": 1.14, "RPBE": 1.05}], "agreement": {"margin": 0.1, "all methods": {"on_each_member's_sign": {"agree": 3, "disagree": 0}, "on_each_pair's_order": {"agree": 1, "disagree": 2}}, "HSE06+rVV10 against r²SCAN+rVV10": {"on_each_member's_sign": {"agree": 3, "disagree": 0}, "on_each_pair's_order": {"agree": 2, "disagree": 0, "too_close_to_tell": 1}, "mean_difference": 0.0133, "mean_absolute_difference_as_percent_of_the_mean_size": 3.3, "mean_absolute_difference_in_changes_between_members_as_percent_of_their_mean_size": 36.2}, "rev-vdW-DF2 against r²SCAN+rVV10": {"on_each_member's_sign": {"agree": 3, "disagree": 0}, "on_each_pair's_order": {"agree": 2, "disagree": 0, "too_close_to_tell": 1}, "mean_difference": -0.283, "mean_absolute_difference_as_percent_of_the_mean_size": 15.7, "mean_absolute_difference_in_changes_between_members_as_percent_of_their_mean_size": 55.3}, "RPBE against r²SCAN+rVV10": {"on_each_member's_sign": {"agree": 3, "disagree": 0}, "on_each_pair's_order": {"agree": 1, "disagree": 1, "too_close_to_tell": 1}, "mean_difference": -0.627, "mean_absolute_difference_as_percent_of_the_mean_size": 34.8, "mean_absolute_difference_in_changes_between_members_as_percent_of_their_mean_size": 140.4}}}, {"quantity": "the atom's binding energy in the deepest minimum that was found at the opening with the sheet's atoms in their places, from the free atom (positive where it binds), in eV", "methods_and_checks": ["Plane-wave PAW DFT in our DFT code, on a neutral, free-standing sheet. r²SCAN+rVV10 (in TaS₂ and NbS₂, rev-vdW-DF2) relaxed the minima and paths, which the learned potential PET-MAD-S 1.6 proposed, and the other functionals are single points at its structures. The barriers are unchecked, as we found no measured one for a metal's passage through a known opening. Against related measurements, mostly on supported sheets or bulk crystals, r²SCAN+rVV10 missed two of our marks. Taking a top under the free atom's energy plus 0.3 eV as passable, it gave 4 of 5 reported outcomes (3 of them inferred with DFT's help), but not the only one that was blocked, Au at bilayer silica. For K on graphene it gave a binding 46% (0.46 eV) stronger, and a height just over 7% lower, than those on graphite, against marks of 25% and 7%. It met our marks on 6 bond lengths in graphene's holes (1.2% off on average; 4 are EXAFS fits of N-doped carbon powders) and on adatoms' sites and magnetism (5 of 6 right, but not Co's site). The search can miss a lower path or minimum. A second one, with other random starts and twice the effort, moved 5 of 58 random cases' barriers by over 0.1 eV: one down by 0.4 eV (53%), and four up by 8 to 14%. Another learned potential led DFT to a barrier over 0.1 eV lower in 2 of 27 (by 4 to 5%), and to such a deeper minimum in 1 of 28 (by 7% of its binding). Cells about twice as large moved 10 barriers by 0.05 eV on average (1.5% of their mean, but 45% of the smallest), and their binding energies by up to 7%, though the cases that depend most on the k-mesh weren't among them. In 4 cases VASP, on the same structures, differed by up to 0.02 eV in the barrier (at most 8%) and up to 0.13 eV in the binding energy (29% of that one)."], "members": [{"member": "no defect", "note": "The finer k-mesh moved r²SCAN+rVV10's binding energy from 2.75 to 2.23 eV, so it probably depends on the cell's size too. On that mesh the guest leaves a band partly filled, which at this coverage costs an energy that a lone atom wouldn't pay. The finer k-mesh moved r²SCAN+rVV10's barrier from 2.38 to 1.96 eV, so it probably depends on the cell's size too. On that mesh the guest leaves a band partly filled, which at this coverage costs an energy that a lone atom wouldn't pay.", "r²SCAN+rVV10": 2.23, "HSE06+rVV10": 2.19, "rev-vdW-DF2": 2.65, "RPBE": 1.84}, {"member": "one S vacancy in the upper face", "r²SCAN+rVV10": 3.27, "HSE06+rVV10": 3.39, "rev-vdW-DF2": 3.39, "RPBE": 2.64}, {"member": "two S vacancies, one in each face and as close as they can be", "r²SCAN+rVV10": 3.37, "HSE06+rVV10": 3.5, "rev-vdW-DF2": 3.46, "RPBE": 2.69}], "agreement": {"margin": 0.1, "all methods": {"on_each_member's_sign": {"agree": 3, "disagree": 0}, "on_each_pair's_order": {"agree": 2, "disagree": 0, "too_close_to_tell": 1}}, "HSE06+rVV10 against r²SCAN+rVV10": {"on_each_member's_sign": {"agree": 3, "disagree": 0}, "on_each_pair's_order": {"agree": 2, "disagree": 0, "too_close_to_tell": 1}, "mean_difference": 0.07, "mean_absolute_difference_as_percent_of_the_mean_size": 3.3, "mean_absolute_difference_in_changes_between_members_as_percent_of_their_mean_size": 14.9}, "rev-vdW-DF2 against r²SCAN+rVV10": {"on_each_member's_sign": {"agree": 3, "disagree": 0}, "on_each_pair's_order": {"agree": 2, "disagree": 0, "too_close_to_tell": 1}, "mean_difference": 0.21, "mean_absolute_difference_as_percent_of_the_mean_size": 7.1, "mean_absolute_difference_in_changes_between_members_as_percent_of_their_mean_size": 28.9}, "RPBE against r²SCAN+rVV10": {"on_each_member's_sign": {"agree": 3, "disagree": 0}, "on_each_pair's_order": {"agree": 2, "disagree": 0, "too_close_to_tell": 1}, "mean_difference": -0.567, "mean_absolute_difference_as_percent_of_the_mean_size": 19.2, "mean_absolute_difference_in_changes_between_members_as_percent_of_their_mean_size": 25.4}}}]}